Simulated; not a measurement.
{"formula": "ScPdAuIn", "space_group": "F-43m", "property": "optical response and colour of a metal", "method": {"name": "r²SCAN", "program": "dft", "known_error": "In our tests on 21 metals, its reflectance near 633 nm missed the measured one by 4 percentage points in the median, but by 19 to 28 in copper, TiN and AuAl₂, and in an earlier test by 38 in VN."}, "notes": ["The spectrum is that of independent particles, without local fields or spin–orbit coupling. The free electrons' damping isn't calculated, but taken as 0.1 eV. The transitions between bands are smeared by 0.1 eV, and their lifetimes, which would smooth peaks and dips, are left out.", "A reflectance is a flat surface's at normal incidence, and the colour is that of its mirror reflection in daylight. They and ε are means over polarisations. The film is free-standing and has that mean ε, and the sunlight is AM1.5G. The sphere is far smaller than the wavelength, and a value for a range is a mean over photon energy. The dip is the lowest clear local minimum from 390 to 750 nm, and its place is only rough.", "r²SCAN puts the filled d bands of Au too high, so any transitions from them begin too low, in a true metal by some tenths of an eV.", "The lowest plasmon is taken as the first energy at which ε₁ rises through zero with an ε₂ under 2, or under 5 if that zero is sharp. The strongest peak of energy loss can lie far higher. Over 8 eV ε₁ often grazes zero, so the plasmon can be many eV wide, and another zero could have counted. Its energy hasn't been tested against measurement."], "values": {"unscreened_plasma_energy_of_free_electrons_eV": 5.69, "lowest_plasmon_eV": 11.82, "interband_onset_eV": null, "reflectance_percent": {"450 nm": 34, "550 nm": 41, "633 nm": 63, "650 nm": 66}, "permittivity_at_633_nm": {"ε1": -6.5, "ε2": 6.8}, "dip_in_reflectance": {"wavelength_nm": 490, "reflectance_percent": 30}, "interband_ε2": {"0.5 eV": 87, "0.75 eV": 27, "1 eV": 35, "1.25 eV": 27, "1.5 eV": 13, "2 eV": 6.3, "3 eV": 12, "5 eV": 9.1}, "plasmonic_quality_−ε1/ε2_at_633_nm": 0.96, "colour_CIELAB": {"L*": 72, "a*": 16, "b*": 12, "C*": 20}, "sunlight_absorbed_by_an_opaque_piece_percent": 36, "daylight_through_a_10_nm_film_percent": 52, "absorption_of_a_small_sphere_in_water_um2_per_um3": {"400 to 700 nm": 24, "700 to 1350 nm": 4.4}, "mean_interband_ε2_from_800_to_2500_nm": 33}, "structure": {"cell": {"a": 6.634}, "sites": [["Sc", "4a", 0, 0, 0], ["Pd", "4c", 0.25, 0.25, 0.25], ["Au", "4d", 0.75, 0.75, 0.75], ["In", "4b", 0.5, 0.5, 0.5]], "relaxed_in": "r²SCAN", "starting_structure": "a calculated one from the Open Quantum Materials Database"}, "ground_state": {"method": "r²SCAN", "program": "dft", "energy_above_hull_meV_per_atom": 33, "magnetic_order": "none"}, "notes_on_the_results": {"notes": ["The mean ε₁ first rises through zero at 2.36 eV, but with an ε₂ of 6.1 that is too damped to count as a plasmon. The lowest zero that is sharp, or has little loss, is the plasmon at 11.82 eV.", "Up to 8 eV, the mean ε₂ of the transitions between bands has local peaks of 39 at 1.1 eV and 13 at 3.1 eV. It is already over 1 at 0.3 eV, the lowest energy that is looked at, so no onset is given. A clear window, in which it stays under 1 just above the plasmon, is looked for only where the plasmon lies under 5 eV.", "Between 0.5 and 5 eV, a small sphere of it in water absorbs with its most prominent peak at 2.19 eV, where its cross-section for each volume is 36 μm² per μm³ and ε is −2.5 + 6.3i. By 5 eV that cross-section has risen further, to 54. The sphere's plasmon needs ε₁ near −3.5 and a small ε₂."]}, "run_times": {"this_property": ["r²SCAN single point with independent-particle optics (4 atoms, 9×9×9 k-mesh, 65 bands, k·p interpolation between the k-points): 34 s on 4 vCPUs (AMD EPYC)."]}}